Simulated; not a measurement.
{"material": "amorphous SiO₂/largely crystalline HfO₂ with an oxide layer of 50% Sm and 50% Te", "family": "dipole layers between amorphous silica and largely crystalline hafnia", "design": {"dopant": "Sm", "codopant": "Te", "share": 50}, "added_cations_1e14_per_cm2": {"Sm": 3.63, "Te": 3.63}, "method": "Learned potentials made this structure. NEP89 quenched the two films, and PET-MAD relaxed them, and then, with every mass set to 25 u, melted the middle of the stack at 5000 K, held it at 3200 K for 4.5 ps, cooled it to 1400 K in 9 ps and then to 100 K, and relaxed it. r²SCAN in our DFT code at 500 eV (PAW, Γ point, dipole correction) then relaxed it for up to 12 steps, towards 0.12 eV/Å. Atoms tagged 0 stayed where the potentials put them, and those tagged 2 moved as one body. The undoped stacks' and crystalline oxides' values were calculated beforehand in our DFT code, with the same PAW files. A threshold shift is the vacuum step of a blank, which is the same stack with a layer of HfO₂, less this stack's. The learned potential is poor for open 4f shells, so it melted Y in place of Sm, and only the DFT relaxation tells the two apart. There Sm is trivalent, with its 4f electrons held in the core, so their levels are left out of the gap.", "check_against_measurements": "This method missed its check: for six elements, differences between mean shifts were 0.32 V off, where 0.25 was allowed and predicting no change gives 0.44. That supports a large change's direction, and not its size. The other quantities are unchecked. No measured shift was compared for Sm. No measured shift was compared for Te.", "limits": "There is no silicon channel, gate metal or fixed charge, and the layer was put at the interface by hand. The potentials have no explicit long-range electrostatics. PET-MAD's energies favour large dipoles more than r²SCAN's do, so it probably exaggerates differences between layers. The slab's free faces can set its gap. The melt's height is fixed by an assumed volume for each oxide, which the added thickness mostly repeats.", "note": "This is one small glass. Its step scatters from glass to glass by 0.6 to 1.2 V, depending on the layer, so only the mean of many is a prediction. A state's shares are as our DFT code divides it among the atoms, and another division would give other shares.", "caution": "Some of these results are doubtful; see the notes after them.", "zero_of_the_shifts": "The blank only adds HfO₂ to HfO₂, which should shift nothing, yet its vacuum step lies 0.26 ± 0.05 V from that of the stack with no layer, for an unknown cause. So the zero of these shifts is unsure by about that much, and those from the blank were mostly more negative than the measured ones.", "threshold_shift_of_all_cells_V": {"mean": -0.492, "standard_error": 0.078, "cells": 128, "mean_from_the_stack_with_no_layer": -0.228}, "r2SCAN": {"vacuum_step_hafnia_less_silica_eV": -0.687, "slab_gap_eV": 2.887, "highest_filled_state_shares": {"Si": 0.0, "O": 0.95, "Hf": 0.04, "Te": 0.0, "Sm": 0.0}, "lowest_empty_state_shares": {"Si": 0.0, "O": 0.46, "Hf": 0.04, "Te": 0.47, "Sm": 0.03}, "threshold_shift_V": -0.274, "largest_force_left_eV_per_angstrom": 0.107, "dopants": {"Sm": {"effective_coordination_number": 5.72, "oxygen_bond_angstrom": 2.346, "share_of_its_oxygens_on_Si": 0.26, "share_of_its_oxygens_on_Hf": 0.53}, "Te": {"effective_coordination_number": 3.0, "oxygen_bond_angstrom": 1.892, "share_of_its_oxygens_on_Si": 0.08, "share_of_its_oxygens_on_Hf": 0.58}}, "Si_O_Si_bridges": 45, "oxygens_on_one_Si": 6, "O_O_bonds": 0}, "structure_from_the_learned_potentials": {"cell_angstrom": [10.5, 10.5, 30.0], "elements": "Si O Si O O Si Si O Si O O O O Si O Si O O O O Si O Si O O Si Si Si O O O O Si O O Si O O O Si O O O Si O Si O O O O O O O Si Si O O O O O O O Si Si Si O Si O O Si O O Hf Hf Hf Hf Hf O O O Hf Hf O Hf Hf O O O O O O Hf O O O O O O Hf Hf O Hf O O O O O O Hf O O O Hf O Hf O Hf Hf O O O O O Hf O Hf O O O O O Hf Hf O Hf Hf O O O O O O O O O Te O Te Sm O O O O O O Te Te O Sm O O O O Sm Sm O", "tags": "1111001010010000000001011110000101010010101000101011001100011111111100112221222221112211211212121111121211121212221211212212121212211221211121221111111111111111111111", "positions_angstrom": [[7.305, 4.835, 9.329], [4.814, 1.591, 12.437], [1.28, 2.072, 12.284], [9.287, 10.05, 12.607], [0.617, 8.298, 5.951], [5.634, 7.336, 8.631], [5.881, 4.689, 11.87], [6.863, 6.361, 9.081], [9.879, 8.764, 11.787], [8.092, 10.269, 8.027], [0.619, 5.64, 6.086], [4.836, 7.77, 9.964], [3.835, 1.949, 5.46], [0.667, 4.243, 6.916], [4.625, 6.351, 7.805], [8.202, 0.136, 6.432], [4.425, 3.103, 7.702], [7.179, 9.641, 5.621], [0.771, 4.534, 8.515], [8.822, 2.155, 8.661], [4.677, 1.736, 8.54], [6.276, 4.073, 10.372], [8.435, 2.931, 7.294], [2.356, 8.743, 9.799], [9.159, 5.319, 12.826], [2.652, 4.976, 11.889], [3.876, 1.056, 11.282], [1.352, 7.004, 6.547], [7.817, 1.752, 6.31], [5.42, 7.312, 5.459], [9.778, 3.491, 6.594], [10.328, 9.486, 10.387], [3.579, 0.453, 6.103], [8.299, 1.901, 13.126], [2.006, 3.444, 6.484], [3.687, 8.643, 10.704], [9.753, 10.49, 5.952], [1.272, 7.04, 8.18], [0.642, 8.173, 12.581], [5.799, 8.831, 6.025], [4.375, 10.083, 10.853], [2.869, 7.014, 5.998], [2.327, 0.967, 11.772], [7.788, 0.97, 9.075], [6.238, 1.427, 8.864], [0.658, 9.84, 6.448], [8.635, 5.163, 10.253], [2.009, 0.063, 5.894], [0.176, 7.137, 10.058], [0.725, 9.852, 8.057], [8.044, 0.76, 10.661], [3.302, 8.108, 12.185], [3.978, 0.544, 7.681], [3.627, 3.347, 6.306], [2.056, 7.632, 13.162], [1.928, 3.544, 12.135], [5.976, 8.555, 7.618], [4.214, 4.76, 5.707], [7.401, 4.099, 7.817], [2.13, 5.994, 13.028], [6.745, 6.083, 11.927], [3.907, 1.962, 9.938], [8.397, 6.072, 11.644], [1.03, 5.909, 9.397], [9.008, 1.035, 11.969], [4.271, 4.863, 11.931], [0.802, 8.698, 9.347], [2.142, 8.148, 14.663], [4.566, 9.791, 5.542], [4.319, 6.324, 6.203], [10.371, 1.839, 11.546], [2.218, 5.506, 10.402], [6.902, 4.334, 23.009], [9.489, 2.581, 24.108], [4.239, 9.583, 24.1], [10.315, 5.998, 20.449], [9.491, 9.581, 24.105], [8.342, 0.834, 24.533], [5.493, 6.082, 22.524], [2.771, 6.083, 22.72], [1.655, 4.334, 23.012], [0.316, 2.636, 20.285], [2.962, 7.553, 17.32], [5.568, 2.641, 17.128], [9.488, 6.08, 24.107], [5.533, 4.337, 24.484], [1.311, 7.59, 20.891], [7.008, 2.522, 18.603], [0.282, 7.836, 24.474], [3.815, 5.981, 19.621], [4.404, 0.683, 17.88], [1.655, 7.834, 23.004], [6.478, 7.834, 20.86], [8.341, 4.334, 24.536], [2.585, 4.834, 17.122], [0.282, 4.329, 24.482], [7.327, 2.627, 16.011], [6.951, 0.88, 20.92], [2.697, 4.209, 19.048], [4.385, 6.087, 16.921], [7.309, 9.634, 18.98], [6.904, 7.829, 23.005], [2.163, 2.261, 18.939], [2.768, 2.586, 22.724], [0.193, 3.538, 18.241], [1.638, 4.201, 20.8], [5.091, 4.307, 16.351], [0.244, 2.576, 22.526], [5.865, 2.515, 20.377], [8.023, 6.08, 22.714], [8.97, 6.989, 19.439], [5.49, 2.592, 22.524], [6.906, 0.834, 23.006], [2.768, 9.584, 22.712], [8.809, 2.777, 17.578], [5.531, 0.835, 24.472], [2.775, 0.448, 19.521], [2.519, 7.708, 19.348], [8.342, 7.827, 24.533], [6.537, 4.402, 20.823], [8.018, 2.586, 22.719], [3.092, 7.838, 24.531], [9.528, 4.164, 20.521], [4.239, 2.585, 24.11], [9.54, 9.299, 17.585], [1.653, 0.834, 23.006], [1.412, 0.9, 20.898], [3.092, 0.832, 24.531], [4.872, 1.397, 15.512], [0.241, 9.585, 22.52], [5.533, 7.834, 24.477], [5.791, 9.732, 20.42], [5.756, 6.118, 20.187], [3.091, 4.337, 24.541], [4.24, 6.084, 24.11], [0.439, 5.229, 17.031], [5.491, 9.58, 22.517], [4.007, 8.997, 19.828], [7.572, 6.262, 15.187], [4.489, 0.972, 20.464], [0.248, 6.079, 22.527], [2.311, 0.182, 16.099], [0.282, 0.829, 24.48], [8.015, 9.581, 22.723], [4.863, 6.961, 15.215], [4.129, 10.279, 16.229], [8.855, 4.721, 16.976], [1.148, 2.402, 15.639], [8.464, 4.333, 14.515], [9.988, 1.718, 16.206], [6.927, 8.7, 15.987], [9.481, 1.317, 19.119], [8.68, 7.675, 11.665], [6.016, 6.445, 18.174], [0.983, 1.748, 13.88], [9.181, 9.859, 19.33], [6.486, 7.644, 14.509], [0.345, 4.12, 15.246], [8.191, 7.234, 17.366], [1.679, 9.457, 18.649], [4.597, 3.402, 18.965], [10.28, 6.982, 16.492], [1.157, 5.992, 18.875], [6.295, 1.904, 13.816], [1.132, 8.721, 16.482], [6.42, 3.947, 13.224]]}, "structure_after_r2SCAN": {"cell_angstrom": [10.5, 10.5, 30.0], "elements": "Si O Si O O Si Si O Si O O O O Si O Si O O O O Si O Si O O Si Si Si O O O O Si O O Si O O O Si O O O Si O Si O O O O O O O Si Si O O O O O O O Si Si Si O Si O O Si O O Hf Hf Hf Hf Hf O O O Hf Hf O Hf Hf O O O O O O Hf O O O O O O Hf Hf O Hf O O O O O O Hf O O O Hf O Hf O Hf Hf O O O O O Hf O Hf O O O O O Hf Hf O Hf Hf O O O O O O O O O Te O Te Sm O O O O O O Te Te O Sm O O O O Sm Sm O", "tags": "1111001010010000000001011110000101010010101000101011001100011111111100112221222221112211211212121111121211121212221211212212121212211221211121221111111111111111111111", "positions_angstrom": [[7.292, 4.827, 9.308], [4.657, 1.634, 12.415], [1.271, 2.016, 12.204], [9.282, 10.031, 12.568], [0.617, 8.298, 5.951], [5.634, 7.336, 8.631], [5.874, 4.571, 11.829], [6.863, 6.361, 9.081], [9.85, 8.725, 11.751], [8.092, 10.269, 8.027], [0.619, 5.64, 6.086], [4.847, 7.763, 9.965], [3.835, 1.949, 5.46], [0.667, 4.243, 6.916], [4.625, 6.351, 7.805], [8.202, 0.136, 6.432], [4.425, 3.103, 7.702], [7.179, 9.641, 5.621], [0.771, 4.534, 8.515], [8.822, 2.155, 8.661], [4.677, 1.736, 8.54], [6.259, 4.029, 10.31], [8.435, 2.931, 7.294], [2.362, 8.742, 9.772], [9.254, 5.311, 12.743], [2.66, 4.916, 11.842], [3.81, 1.029, 11.237], [1.352, 7.004, 6.547], [7.817, 1.752, 6.31], [5.42, 7.312, 5.459], [9.778, 3.491, 6.594], [10.309, 9.451, 10.359], [3.579, 0.453, 6.103], [8.404, 1.918, 13.104], [2.006, 3.444, 6.484], [3.684, 8.63, 10.68], [9.753, 10.49, 5.952], [1.272, 7.04, 8.18], [0.604, 8.122, 12.553], [5.799, 8.831, 6.025], [4.382, 10.065, 10.858], [2.869, 7.014, 5.998], [2.253, 0.865, 11.66], [7.788, 0.97, 9.075], [6.238, 1.427, 8.864], [0.658, 9.84, 6.448], [8.632, 5.132, 10.211], [2.009, 0.063, 5.894], [0.178, 7.107, 10.056], [0.725, 9.852, 8.057], [8.016, 0.756, 10.666], [3.284, 8.062, 12.139], [3.978, 0.544, 7.681], [3.627, 3.347, 6.306], [2.033, 7.567, 13.095], [1.948, 3.474, 12.06], [5.976, 8.555, 7.618], [4.214, 4.76, 5.707], [7.401, 4.099, 7.817], [2.098, 5.932, 12.963], [6.771, 5.953, 11.933], [3.868, 1.946, 9.909], [8.416, 6.032, 11.606], [1.041, 5.895, 9.396], [9.044, 1.026, 11.928], [4.277, 4.825, 11.907], [0.806, 8.682, 9.329], [2.159, 8.096, 14.582], [4.566, 9.791, 5.542], [4.319, 6.324, 6.203], [10.372, 1.823, 11.431], [2.252, 5.483, 10.364], [6.67, 4.042, 22.887], [9.258, 2.288, 23.986], [4.007, 9.291, 23.979], [10.099, 5.712, 20.347], [9.26, 9.288, 23.983], [8.111, 0.542, 24.411], [5.261, 5.789, 22.403], [2.539, 5.79, 22.598], [1.424, 4.041, 22.89], [0.09, 2.365, 20.168], [2.725, 7.229, 17.209], [5.347, 2.335, 17.03], [9.257, 5.787, 23.985], [5.301, 4.044, 24.362], [1.093, 7.304, 20.77], [6.803, 2.243, 18.491], [0.051, 7.543, 24.352], [3.586, 5.68, 19.547], [4.168, 0.393, 17.737], [1.424, 7.542, 22.882], [6.25, 7.535, 20.74], [8.109, 4.041, 24.414], [2.375, 4.539, 17.029], [0.05, 4.037, 24.36], [7.127, 2.285, 15.93], [6.739, 0.57, 20.788], [2.483, 3.924, 18.939], [4.157, 5.78, 16.796], [7.066, 9.324, 18.84], [6.673, 7.536, 22.884], [1.929, 1.978, 18.819], [2.536, 2.293, 22.602], [-0.043, 3.278, 18.16], [1.409, 3.918, 20.685], [4.89, 3.996, 16.248], [0.012, 2.283, 22.404], [5.664, 2.218, 20.254], [7.791, 5.787, 22.592], [8.77, 6.706, 19.327], [5.258, 2.299, 22.403], [6.674, 0.541, 22.884], [2.536, 9.292, 22.591], [8.6, 2.482, 17.434], [5.3, 0.543, 24.351], [2.555, 0.179, 19.406], [2.299, 7.419, 19.227], [8.11, 7.534, 24.411], [6.301, 4.111, 20.708], [7.786, 2.293, 22.597], [2.86, 7.545, 24.409], [9.304, 3.884, 20.421], [4.007, 2.293, 23.988], [9.275, 9.094, 17.493], [1.421, 0.541, 22.884], [1.187, 0.617, 20.775], [2.86, 0.54, 24.41], [4.682, 1.105, 15.374], [0.009, 9.292, 22.398], [5.301, 7.542, 24.355], [5.548, 9.43, 20.31], [5.522, 5.822, 20.08], [2.86, 4.044, 24.419], [4.009, 5.792, 23.988], [0.195, 4.985, 16.961], [5.26, 9.287, 22.396], [3.781, 8.697, 19.711], [7.376, 6.14, 15.008], [4.275, 0.676, 20.342], [0.016, 5.786, 22.405], [2.09, 0.04, 15.967], [0.05, 0.536, 24.358], [7.783, 9.288, 22.602], [4.665, 6.646, 15.099], [3.877, 10.03, 16.068], [8.658, 4.411, 16.808], [1.055, 2.223, 15.567], [8.438, 4.151, 14.356], [9.869, 1.533, 16.043], [6.57, 8.582, 15.755], [9.246, 1.034, 18.998], [8.63, 7.654, 11.628], [5.754, 6.168, 18.057], [0.966, 1.654, 13.777], [8.915, 9.611, 19.245], [6.203, 7.43, 14.337], [0.288, 3.94, 15.156], [7.892, 7.083, 17.242], [1.461, 9.183, 18.536], [4.378, 3.092, 18.854], [10.036, 6.713, 16.339], [0.942, 5.705, 18.771], [6.296, 1.604, 13.75], [0.872, 8.524, 16.362], [6.399, 3.745, 13.121]]}, "notes_on_the_results": {"known_limit": "Where our DFT code holds a lanthanide's 4f shell in the core, it uses pslibrary's PAW files with an added f projector. That projector was set by agreement with VASP, so a repeat in VASP isn't wholly independent. "}, "run_times": ["melt and quench of 2 cells with the learned potential PET-MAD, 64 runs (166 atoms): 2,149 to 7,914 s each on 4 vCPUs (AMD EPYC, Intel Xeon).", "r²SCAN relaxation in our DFT code, 128 runs (166 atoms): 129 to 959 s each on 16 vCPUs (AMD EPYC, Intel Xeon).", "HSE06 single point in our DFT code, 4 runs (166 atoms): 522 to 1,186 s each on 16 vCPUs (AMD EPYC, Intel Xeon)."]}